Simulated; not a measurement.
{"formula": "Cr12P7", "space_group": "P-6", "property": "a calculation that gave no result", "of": {"calculation": "magnetocrystalline anisotropy", "settings": {"functional": "r2SCAN", "self-consistent": false}}, "method": {"name": "magnetocrystalline anisotropy, for the crystal as relaxed in r²SCAN", "program": "dft"}, "notes": ["The remaining notes are on the crystal's structure and ground state.", "r²SCAN puts the magnetic metals Cr, Fe and Co too low in energy beside many of their compounds, so one that has been made can seem unstable, most of all where that element is among its competing phases.", "r²SCAN can give a metal moments that are too large, or that the real one lacks, and can choose the wrong order.", "r²SCAN's large moments on Cr made several metals' volumes over 5% too large in our tests."], "caution": "The crystal's structure or ground state is in some doubt; see the notes after the results.", "structure": {"cell": {"a": 8.987, "c": 3.473}, "sites": [["Cr", "3j", 0.0154, 0.27, 0], ["Cr", "3j", 0.1381, 0.6311, 0], ["Cr", "3k", 0.2052, 0.1946, 0.5], ["Cr", "3k", 0.5178, 0.1439, 0.5], ["P", "1a", 0, 0, 0], ["P", "3j", 0.4371, 0.284, 0], ["P", "3k", 0.1641, 0.4556, 0.5]], "relaxed_in": "r²SCAN", "starting_structure": "a calculated one from the Materials Project"}, "ground_state": {"method": "r²SCAN", "program": "dft", "energy_above_hull_meV_per_atom": 32, "magnetic_order": "ferrimagnetic", "kind_of_order_is_decided_in_this_method": false}, "notes_on_the_results": {"notes": ["The anisotropy is not settled, since the spins' response to spin–orbit coupling comes out unstable. An unstable response may be the method's fault, or the calculated collinear order may be no minimum.", "The remaining notes are on the crystal's structure and ground state.", "The magnetic order is undecided, since the lowest states are too close to rank with confidence.", "A non-collinear magnetic order, of which none was calculated, is likely to be lower.", "In its magnetic order, a distortion strains the crystal by up to 0.5% and shifts atoms by up to 0.06 Å, which is averaged out in the structure that is given."]}, "run_times": {"this_calculation": ["r²SCAN single point with force-theorem magnetic anisotropy, stopped by an error, 3 runs (19 atoms, 192 k-points, spin-polarised): 2.3 to 5.5 min each on 16 vCPUs (AMD EPYC), summing to 11 min."]}}